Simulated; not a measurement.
{"formula": "ZrSeS", "space_group": "P3m1", "property": "lattice thermal conductivity", "of": {"temperature_K": 600}, "method": {"name": "the phonons' Boltzmann equation with three-phonon, four-phonon and isotope scattering, and wave-like tunnelling between branches, on forces from r²SCAN+rVV10", "program": "The DFT code, phono3py 4.13 and FourPhonon 1.3, with our own scripts for the force constants", "known_error": "In our test of r²SCAN+rVV10 near 300 K on 14 crystals of layers or chains, and none of molecules, it was typically a factor of 1.4 from the measured value, and mostly too high."}, "notes": ["Se and S are ordered here on sites with like surroundings, over which a real sample may mix them at random. The conductivity is the ordered model's. Scattering by disorder is left out, so the disordered alloy's may be several times lower, above all where it mixes unlike masses.", "The conductivity is a mean over directions, for the perfect lattice as it is at 0 K, whether or not that survives to this temperature.", "The force constants were fitted to the forces in 128 randomly displaced supercells, with Born charges found by perturbation theory with r²SCAN.", "Across weak bonds the value is the least sure: in three layered crystals, other random supercells moved it by 11 to 24%, and the ratio of the best direction to the worst by up to 37%.", "The strongest bonds set the cubic forces' share, which says little of a loosely held atom.", "The carriers' medians are weighted by the heat that each mode carries, and that of the free path needn't be the product of the other two. These medians follow whichever modes still carry the heat, so more scattering can raise them.", "The carriers' speed along a direction is only its part that way, and the figures that name no direction are of the mean.", "Branches are counted from the lowest at each wavevector.", "The phonons' mesh has 5,733 wavevectors, and a listed mode's share of the heat is that of all its equivalent wavevectors together. The modes nearest Γ also stand for the longer waves that the mesh misses, so their shares, and those of the lowest frequencies, depend on the mesh.", "Tunnelling between branches is in the conductivity, and is left out of the shares of the heat and of the medians.", "Wavevectors q are in the reciprocal axes of the conventional cell."], "caution": "Some of these results are doubtful; see the notes after them.", "values": {"conductivity_W_per_m_K": 4.4, "conductivity_by_axis_W_per_m_K": {"a": 5.8, "b": 5.8, "c": 1.4}, "isotopically_pure_conductivity_W_per_m_K": 4.4, "conductivity_in_100_nm_grains_W_per_m_K": 3.0, "conductivity_by_axis_within_one_100_nm_grain_W_per_m_K": {"a": 4.1, "b": 4.1, "c": 0.76}, "frequency_below_which_heat_is_carried_in_100_nm_grains_cm-1": {"50%": 66, "90%": 133}, "percent_of_heat_by_the_lowest_three_branches_in_100_nm_grains": 93, "lattice_thermal_diffusivity_mm2_per_s": 2.6, "isochoric_heat_capacity_MJ_per_m3_K": 1.68, "heat_carriers": {"median_free_path_nm": 29, "median_speed_km_per_s": 3.0, "median_lifetime_ps": 8.6, "percent_of_heat_capacity_that_carries_half_the_heat": 1.6}, "heat_carriers_along_the_best_direction": {"median_speed_km_per_s": 2.5, "median_lifetime_ps": 7.2, "percent_of_heat_capacity_that_carries_half_the_heat": 1.1}, "heat_carriers_along_the_worst_direction": {"median_speed_km_per_s": 1.7, "median_lifetime_ps": 36, "percent_of_heat_capacity_that_carries_half_the_heat": 0.14}, "frequency_below_which_heat_is_carried_cm-1": {"50%": 48, "90%": 125}, "percent_of_heat_by_frequency_cm-1": {"0 to 20": 12, "20 to 40": 29, "40 to 60": 18, "60 to 80": 10, "80 to 100": 8, "100 to 120": 12, "120 to 140": 6, "over 140": 5}, "percent_of_heat_by_branch": {"1": 19, "2": 30, "3": 46, "4": 1, "5": 1, "6": 0, "7 to 9": 2}, "modes_that_carry_the_most_heat": [{"branch": 3, "at": "q = (1/21, 0, 0)", "equivalent_wavevectors": 6, "frequency_cm-1": 26, "speed_km_per_s": 5.2, "lifetime_ps": 53, "percent_of_heat": 3.9}, {"branch": 3, "at": "q = (1/21, 0, 1/13)", "equivalent_wavevectors": 6, "frequency_cm-1": 26, "speed_km_per_s": 4.9, "lifetime_ps": 62, "percent_of_heat": 3.4}, {"branch": 2, "at": "q = (1/21, 0, 0)", "equivalent_wavevectors": 6, "frequency_cm-1": 16, "speed_km_per_s": 3.3, "lifetime_ps": 83, "percent_of_heat": 2.4}, {"branch": 2, "at": "q = (0, 1/21, 1/13)", "equivalent_wavevectors": 6, "frequency_cm-1": 17, "speed_km_per_s": 3.0, "lifetime_ps": 100, "percent_of_heat": 2.2}, {"branch": 3, "at": "q = (0, 1/21, 1/13)", "equivalent_wavevectors": 6, "frequency_cm-1": 27, "speed_km_per_s": 4.9, "lifetime_ps": 32, "percent_of_heat": 1.8}, {"branch": 3, "at": "q = (0, 0, 1/13)", "equivalent_wavevectors": 2, "frequency_cm-1": 12, "speed_km_per_s": 2.9, "lifetime_ps": 230, "percent_of_heat": 1.6}, {"branch": 3, "at": "q = (1/21, 1/21, 1/13)", "equivalent_wavevectors": 12, "frequency_cm-1": 44, "speed_km_per_s": 4.9, "lifetime_ps": 15, "percent_of_heat": 1.4}, {"branch": 1, "at": "q = (0, 1/21, 1/13)", "equivalent_wavevectors": 6, "frequency_cm-1": 13, "speed_km_per_s": 2.3, "lifetime_ps": 91, "percent_of_heat": 1.1}], "heat_capacity_weighted_anharmonic_linewidth_percent_of_frequency": 5.4, "cubic_forces_at_classical_thermal_displacements_percent_of_harmonic": 25, "four_phonon_percent_of_heat_carrying_phonons_scattering": 13, "tunnelling_percent_of_conductivity": 3}, "structure": {"cell": {"a": 3.731, "c": 6.029}, "sites": [["Zr", "1a", 0, 0, 0], ["Se", "1b", "1/3", "2/3", 0.2686], ["S", "1c", "2/3", "1/3", 0.7697]], "relaxed_in": "r²SCAN+rVV10", "starting_structure": "a calculated one from the Materials Project"}, "ground_state": {"method": "r²SCAN+rVV10", "program": "dft", "energy_above_hull_meV_per_atom": 0, "magnetic_order": "none"}, "notes_on_the_results": {"notes": ["The conductivity would be 18% higher without four-phonon scattering, and 4% lower in the relaxation-time approximation.", "Our own correction for the longest sound waves, which phono3py's mesh samples poorly, gives 8% of the conductivity.", "The grains' walls are taken to scatter every phonon. The conductivity in grains includes 0.12 W/(m K) of tunnelling, which was calculated again with the walls' scattering added to the modes' widths. The values by axis within one grain include tunnelling.", "By the fitted force constants, the lowest optical mode at Γ is 123 cm⁻¹, moving the atoms mostly perpendicular to c, with 50% of its kinetic energy on Se and 49% on Zr; and the lowest mode of the waves that double the cell, at A, is 26 cm⁻¹, moving the atoms mostly perpendicular to c, with 47% of its kinetic energy on Zr, 38% on Se and 15% on S. Under 40 cm⁻¹ the fit can be off by tens of cm⁻¹, and can hide a weak instability. A mode can be low because its atoms are heavy, so these shares needn't show which atom is held most loosely.", "At 600 K its phonons are strongly damped. Heat then also shifts their frequencies, which is left out, and can change the value by a third or more.", "A separate calculation of its harmonic spectrum, by frozen waves, found no imaginary mode at its own wavevectors.", "The remaining notes are on the crystal's structure and ground state.", "At its size, the gap in r²SCAN+rVV10 is typically 20 to 40% too narrow, by our tests, and can be under half the real one."]}, "run_times": {"this_property": ["Drawing of randomly displaced supercells: 1 s on 4 vCPUs (AMD EPYC).", "r²SCAN+rVV10 single point, 54 runs: from 6 s (21 atoms, 18 k-points) to 29 s (30 atoms, 3×3×3 k-mesh) on 16 vCPUs, summing to 9.0 min.", "r²SCAN+rVV10 single point, 78 runs: from 8 s (18 atoms, 18 k-points) to 75 s (30 atoms, 2×2×2 k-mesh) on 4 vCPUs, summing to 26 min.", "r²SCAN DFPT permittivity and Born charges with their ground state (3 atoms, 243 k-points, 1,125-point k-mesh for the density and further k-points of its own for the field's response): 23 s on 4 vCPUs (AMD EPYC 9R05).", "phono3py and FourPhonon, phonon Boltzmann transport with three-phonon scattering and randomly sampled four-phonon processes, after a fit of force constants to given forces (3 atoms, 5,733 three-phonon q-points): 5.5 min on 16 vCPUs (Intel Xeon).", "Together these used 5.6 vCPU-hours."]}}